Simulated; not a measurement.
{"formula": "RbTlMgF4", "space_group": "I4mm", "property": "effective masses", "method": {"name": "r²SCAN without spin–orbit coupling or phonons, as the bare bands' conductivity masses, averaged over each edge's carriers at 300 K", "program": "Our DFT code and BoltzTraP2 26.3.1", "known_error": "Without spin–orbit coupling, masses in compounds of Tl, Pb, Bi, Po or At can be far off, and in our tests on two lead chalcogenides were about four times the measured ones or more."}, "notes": ["A carrier's mass is the harmonic mean over directions.", "The distance to the next band is the least at one k-point, among the states within 0.1 eV of the edge.", "Spin–orbit coupling on its heavy atoms can change the masses markedly.", "Values are capped at 50 mₑ. A heavier mass is only rough, and the interpolation's noise can make it far too light.", "Coordinates of k are in the reciprocal axes of the conventional cell.", "The remaining notes are on the crystal's structure and ground state.", "Without spin–orbit coupling, the gap in r²SCAN of a halide of Tl or Pb is typically about 10% too narrow.", "With spin–orbit coupling a gap in r²SCAN is usually too narrow, so it needn't be nearer the real one than the gap without."], "values": {"electron_mass_mₑ": 0.65, "electron_masses_by_direction_mₑ": {"in the ab plane": 0.43, "along c": "over 50"}, "electron_density_of_states_mass_mₑ": 3.2, "effective_density_of_conduction_states_at_300_K_per_cm3": 1.4e+20, "conduction_bottom_at": "zone-boundary point k = (0.5, 0, 0.5)", "distance_to_the_next_conduction_band_eV": 1.41, "hole_mass_mₑ": 1.3, "hole_masses_by_direction_mₑ": {"in the ab plane": 0.84, "along c": "over 50"}, "hole_density_of_states_mass_mₑ": 4.8, "effective_density_of_valence_states_at_300_K_per_cm3": 2.7e+20, "valence_top_at": "zone-boundary point k = (0.5, 0, 0.5)", "distance_to_the_next_valence_band_eV": 1.58}, "structure": {"cell": {"a": 4.03, "c": 14.048}, "sites": [["Rb", "2a", 0, 0, 0], ["Tl", "2a", 0, 0, 0.2988], ["Mg", "2a", 0, 0, 0.653], ["F", "2a", 0, 0, 0.5129], ["F", "2a", 0, 0, 0.7947], ["F", "4b", 0, 0.5, 0.1548]], "relaxed_in": "r²SCAN", "starting_structure": "a calculated one from the Alexandria database"}, "ground_state": {"method": "r²SCAN", "program": "our DFT code", "energy_above_hull_meV_per_atom": 13, "magnetic_order": "none"}, "repeats": [{"of": "a calculation of effective masses", "report": ["Carrier masses, on the structure that our DFT code relaxed, by BoltzTraP2 on VASP's bands in r²SCAN without spin–orbit coupling, whose gap is 4.66 eV. They are averaged over the carriers in all of a band edge's valleys at 300 K, with one relaxation time. Below, k is in the reciprocal axes of the conventional cell.", "Electrons, whose edge lies at the zone-boundary point k = (0.5, 0, 0.5): 0.43 mₑ in the ab plane and 390 along c, with a harmonic mean of 0.65. Their density-of-states mass, with all bands and valleys, is 3.20 mₑ. At the edge's own wavevector, the next band lies 1.55 eV higher. Among the states within 0.1 eV of the edge, that vertical distance falls to about 1.41 eV.", "Holes, whose edge lies at the zone-boundary point k = (0.5, 0, 0.5): 0.84 mₑ in the ab plane and 730 along c, with a harmonic mean of 1.26. Their density-of-states mass, with all bands and valleys, is 4.70 mₑ. At the edge's own wavevector, the next band lies 1.69 eV lower. Among the states within 0.1 eV of the edge, that vertical distance falls to about 1.57 eV.", "A mass over 50 mₑ is only rough, and the interpolation's noise can make it far too light.", "Each run chooses its own uniform k-mesh, which here has 400 points, so part of any difference from another run may be the mesh's."], "run_times": {"this_calculation": ["BoltzTraP2, band interpolation and Boltzmann transport (7 atoms, 2 bands, 693 irreducible k-points): 24 s on 4 vCPUs (AMD EPYC)."]}}], "notes_on_the_results": {"notes": ["Electrons, whose edge lies at the zone-boundary point k = (0.5, 0, 0.5): 0.43 mₑ in the ab plane and 390 along c, with a harmonic mean of 0.65. Their density-of-states mass, with all bands and valleys, is 3.19 mₑ. At the edge's own wavevector, the next band lies 1.55 eV higher. Among the states within 0.1 eV of the edge, that vertical distance falls to about 1.41 eV.", "Holes, whose edge lies at the zone-boundary point k = (0.5, 0, 0.5): 0.84 mₑ in the ab plane and 730 along c, with a harmonic mean of 1.26. Their density-of-states mass, with all bands and valleys, is 4.84 mₑ. At the edge's own wavevector, the next band lies 1.71 eV lower. Among the states within 0.1 eV of the edge, that vertical distance falls to about 1.58 eV."]}, "run_times": {"this_property": ["Our DFT code, r²SCAN single point with band energies, 5 runs (7 atoms, 72 k-points): from 6 s (bands at 2 k-points) to 27 s (bands at 159 k-points) on 4 vCPUs (Intel Xeon), summing to 73 s.", "Our DFT code, r²SCAN single point with band energies, 2 runs (7 atoms, 72 k-points, bands at 320 k-points): 8 to 12 s each on 16 vCPUs (Intel Xeon).", "BoltzTraP2, band interpolation and Boltzmann transport (7 atoms, 2 bands, 693 irreducible k-points): 21 s on 4 vCPUs (AMD EPYC).", "Together these used 12 vCPU-minutes."]}}